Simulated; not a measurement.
{"formula": "CoPdPt4", "space_group": "P4/mmm", "property": "magnetic moments under pressure", "method": {"name": "r²SCAN, from cells of slightly less and more volume with the shape and atoms relaxed, at 0 K", "program": "dft", "known_error": "In our tests of r²SCAN on three strongly magnetic metals, the net moment's fall with pressure was within 12% of the measured one in two of them, but three times too small in YFe₂, and in 29 crystals whose d ln m/d ln V was 1 or more, another meta-GGA found no magnetic order in half, and typically differed by a factor of two in the rest."}, "notes": ["The values leave out spin–orbit coupling.", "The remaining notes are on the crystal's structure and ground state.", "r²SCAN puts the magnetic metals Cr, Fe and Co too low in energy beside many of their compounds, so one that has been made can seem unstable, most of all where that element is among its competing phases.", "r²SCAN can give a metal moments that are too large, or that the real one lacks, and can choose the wrong order."], "structure": {"cell": {"a": 2.729, "c": 11.747}, "sites": [["Co", "1a", 0, 0, 0], ["Pd", "1d", 0.5, 0.5, 0.5], ["Pt", "2g", 0, 0, 0.3284], ["Pt", "2h", 0.5, 0.5, 0.152]], "relaxed_in": "r²SCAN", "starting_structure": "a calculated one from the Alexandria database"}, "values": {"log_moment_slope_with_log_volume": 0.53, "hydrostatic_bulk_modulus_GPa": 241}, "ground_state": {"method": "r²SCAN", "program": "dft", "energy_above_hull_meV_per_atom": 29, "magnetic_order": "ferromagnetic"}, "notes_on_the_results": {"notes": ["With 2% less and more volume (steps of 0.02 in ln V), and the shape and atoms relaxed, in the same magnetic order, the pressure changes by +5.08 and −4.56 GPa, which is a bulk modulus of 241 GPa. Each 1% of volume changes a by 0.30% and c by 0.39%.", "The integral of the spin density's size, which is 0.70 μB per atom, changes by −1.17% when squeezed and by +0.94% when stretched, so d ln m/d ln V is 0.53. The net moment changes by −0.040 and +0.030 μB per formula unit."]}, "run_times": {"this_property": ["r²SCAN relaxation in a fixed cell, 5 runs (6 atoms, 972 k-points, spin-polarised): from 13 s (2 steps) to 17 s (3 steps) on 16 vCPUs (AMD EPYC), summing to 77 s."]}}